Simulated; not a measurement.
{"formula": "NdPd2Ge", "space_group": "Pnma", "property": "optical response and colour of a metal", "method": {"name": "r²SCAN", "program": "our DFT code", "known_error": "In our tests on 21 metals, its reflectance near 633 nm missed the measured one by 4 percentage points in the median, but by 19 to 28 in copper, TiN and AuAl₂, and in an earlier test by 38 in VN."}, "notes": ["The spectrum is that of independent particles, without local fields or spin–orbit coupling. The free electrons' damping isn't calculated, but taken as 0.1 eV. The transitions between bands are smeared by 0.1 eV, and their lifetimes, which would smooth peaks and dips, are left out.", "A reflectance is a flat surface's at normal incidence, and the colour is that of its mirror reflection in daylight. They and ε are means over polarisations. The film is free-standing and has that mean ε, and the sunlight is AM1.5G. The sphere is far smaller than the wavelength, and a value for a range is a mean over photon energy.", "The 4f electrons of Nd are held in the core, so every transition from or to them is missing.", "The lowest plasmon is taken as the first energy at which ε₁ rises through zero with an ε₂ under 2, or under 5 if that zero is sharp. The strongest peak of energy loss can lie far higher. Over 8 eV ε₁ often grazes zero, so the plasmon can be many eV wide, and another zero could have counted. Its energy hasn't been tested against measurement.", "The remaining notes are on the crystal's structure and ground state.", "Nd is calculated as trivalent, with its 4f electrons held in the core, so their moment and levels are left out. Its PAW file is pslibrary's, regenerated with an added f projector that was set by agreement with VASP."], "structure": {"cell": {"a": 7.629, "b": 7.024, "c": 5.727}, "sites": [["Nd", "4c", 0.0327, 0.25, 0.1496], ["Pd", "8d", 0.177, 0.0523, 0.5889], ["Ge", "4c", 0.3771, 0.25, 0.8489]], "relaxed_in": "r²SCAN", "starting_structure": "a calculated one from the Materials Project"}, "values": {"unscreened_plasma_energy_of_free_electrons_eV": 2.3, "least_unscreened_plasma_energy_over_polarisations_eV": 1.73, "polarisation_of_plasmon_and_onset": "along b", "lowest_plasmon_eV": 12.45, "interband_onset_eV": null, "reflectance_percent": {"450 nm": 45, "550 nm": 55, "633 nm": 56, "650 nm": 56}, "permittivity_at_633_nm": {"ε1": -0.19, "ε2": 23}, "interband_ε2": {"0.5 eV": 48, "0.75 eV": 35, "1 eV": 31, "1.25 eV": 27, "1.5 eV": 26, "2 eV": 22, "3 eV": 12, "5 eV": 7.6}, "plasmonic_quality_−ε1/ε2_at_633_nm": 0.01, "colour_CIELAB": {"L*": 78, "a*": -1, "b*": 8, "C*": 8}, "sunlight_absorbed_by_an_opaque_piece_percent": 46, "daylight_through_a_10_nm_film_percent": 24, "width_of_hyperbolic_range_eV": 0.0, "absorption_of_a_small_sphere_in_water_um2_per_um3": {"400 to 700 nm": 16, "700 to 1350 nm": 4.5}, "mean_interband_ε2_from_800_to_2500_nm": 32}, "ground_state": {"method": "r²SCAN", "program": "our DFT code", "energy_above_hull_meV_per_atom": 0, "magnetic_order_without_4f_moments": "none"}, "notes_on_the_results": {"notes": ["The free electrons' plasma energy is 2.30 eV (2.5 along a, 2.5 along b and 1.7 along c). The plasmon is given for light polarised along b, where the crystal conducts best. That polarisation's ε₁ first rises through zero at 0.42 eV, but with an ε₂ of 59 that is too damped to count as a plasmon. The lowest zero that is sharp, or has little loss, is the plasmon at 12.45 eV.", "For light polarised along b, the ε₂ of the transitions between bands is already over 1 at 0.3 eV, the lowest energy that is looked at, so no onset is given. A clear window, in which it stays under 1 just above the plasmon, is looked for only where the plasmon lies under 5 eV.", "At 633 nm, by axis, ε is −4.4 + 28i along a, 1.4 + 20i along b and 2.5 + 21i along c. Depending on the polarisation, it reflects 62% along a, 53% along b and 52% along c, a contrast of 10 points.", "The absorption of a small sphere of it in water has no strong, clear peak between 0.5 and 5 eV, but rises to 63 μm² per μm³ by 5 eV. The sphere's plasmon needs ε₁ near −3.5 and a small ε₂.", "From 2.78 eV to 4.33 eV, ε₁ is negative for one polarisation and positive for another, and that is the widest of several such stretches. But to count as hyperbolic it has to be larger in size than ε₂ in both, and no such range is 0.05 eV wide. Within that stretch it comes nearest at 3.17 eV, where ε is −0.02 + 12i along a, −2.3 + 12i along b and 2.0 + 11i along c."]}, "run_times": {"this_property": ["Our DFT code, r²SCAN single point with independent-particle optics (16 atoms, 180 k-points, 45-point k-mesh for the optics, 273 bands, k·p interpolation between the k-points): 3.7 min on 4 vCPUs (AMD EPYC)."]}}